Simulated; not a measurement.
{"formula": "CoV3O8", "space_group": "P1", "property": "band gap and magnetic moments under pressure", "method": {"name": "r²SCAN+U (U = 2.3 eV on Co and 1 eV on V), from cells of slightly less and more volume with the shape and atoms relaxed, at 0 K", "program": "dft", "known_error": "In our tests of r²SCAN on nine mostly stiff crystals without moments, the gap's dE/d ln V was on average 1.0 eV from the measured one and its dE/dP 7 meV per GPa, though a soft crystal's error per GPa can be many times that, and those tests say nothing of a magnet's slopes."}, "notes": ["The remaining notes are on the crystal's structure and ground state.", "In our tests on oxides, the gap in r²SCAN with a U missed measured ones by 0.5 eV on average, and was about as often too wide as too narrow.", "r²SCAN+U can choose the wrong magnetic order, or give one to a crystal that really has none."], "caution": "Some of these results are doubtful; see the notes after them.", "structure": {"cell": {"a": 5.721, "b": 5.799, "c": 7.907, "alpha": 89.77, "beta": 89.67, "gamma": 89.74}, "sites": [["Co", "1a", 0, 0, 0], ["V", "1a", 0.0654, 0.5022, 0.7488], ["V", "1a", 0.4976, -0.0134, 0.2528], ["V", "1a", 0.5682, 0.4857, 0.5003], ["O", "1a", 0.0223, 0.2957, 0.8906], ["O", "1a", 0.0504, 0.7608, 0.8366], ["O", "1a", 0.2278, 0.9835, 0.1771], ["O", "1a", 0.3449, 0.4632, 0.6534], ["O", "1a", 0.5346, 0.7514, 0.3948], ["O", "1a", 0.5432, 0.2445, 0.3671], ["O", "1a", 0.693, 0.9699, 0.0982], ["O", "1a", 0.8511, 0.4822, 0.5884]], "relaxed_in": "r²SCAN+U (U = 2.3 eV on Co and 1 eV on V)", "starting_structure": "a calculated one from the Alexandria database"}, "values": {"gap_slope_with_pressure_meV_per_GPa": null, "gap_slope_with_log_volume_eV": null, "least_direct_gap_slope_with_log_volume_eV": null, "log_moment_slope_with_log_volume": null, "hydrostatic_bulk_modulus_GPa": null}, "ground_state": {"method": "r²SCAN+U", "program": "dft", "energy_above_hull_meV_per_atom": 78, "band_gap_eV": 0.85, "magnetic_order": "antiferromagnetic"}, "notes_on_the_results": {"notes": ["The atoms move on by up to 0.30 Å once they are relaxed more tightly, even with no strain, so the numbers that follow may be far off, and don't count as results. With 2% less and more volume (steps of 0.02 in ln V), and the shape and atoms relaxed, in the same magnetic order, the pressure changes by +0.04 and −0.05 GPa, which is a bulk modulus of 2.4 GPa. Each 1% of volume changes a by 0.34%, b by 0.15% and c by 0.51%, and the angles too. The r²SCAN+U gap changes by +15 meV when squeezed and by −13 meV when stretched, so dE/d ln V is −0.69 eV and dE/dP is 295.2 meV per GPa. The least direct gap changes by +12 meV when squeezed and by −9 meV when stretched, so its dE/d ln V is −0.54 eV and its dE/dP is 230.6 meV per GPa. The integral of the spin density's size, which is 0.33 μB per atom, changes by +0.14% when squeezed and by −0.10% when stretched, so d ln m/d ln V is −0.06.", "Its elastic constants didn't settle whether the structure is mechanically stable, and these results are for it with its symmetry kept.", "The remaining notes are on the crystal's structure and ground state.", "The crystal lies 78 meV per atom above another structure of this formula, one from the Materials Project in space group Iba2."]}, "run_times": {"this_property": ["r²SCAN+U relaxation in a fixed cell, 11 runs (24 atoms, 90 k-points, spin-polarised): from 1.7 min (3 steps) to 5.5 min (12 steps) on 16 vCPUs (AMD EPYC), summing to 43 min.", "r²SCAN+U single point with band energies, 3 runs (24 atoms, 90 k-points, bands at 57 k-points, spin-polarised): 74 to 77 s each on 16 vCPUs (AMD EPYC), summing to 3.8 min.", "Together these used 12 vCPU-hours."]}}